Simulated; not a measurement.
{"material": "amorphous Y₀.₈Ti₀.₂O₁.₆ on GaN", "family": "amorphous insulators on GaN and silicon carbide", "design": {"channel": "GaN", "host": "Y", "guest": "Ti", "share": 0.2, "nitrogen": 0}, "what": "one periodic stack of amorphous Y₀.₈Ti₀.₂O₁.₆ and GaN(0001), with two interfaces", "formula": "Ga120Ti8Y32H18N120O73", "method": "Quenched from the melt with the learned potential PET-MAD, and partly relaxed in r²SCAN with the channel's inner planes held. The barriers use this stack's line-up, HSE06 edges for the channel, and dielectric-dependent PBE0 edges for the vibrating glass. The channel is two mirrored halves, whose backs are capped with hydrogen and face each other across a gap.", "check_against_measurements": {"summary": "Barriers for holes were compared with 18 photoemission values from three groups, mostly of simple oxides on GaN. A change of insulator within one group's values was 0.63 eV off, against 1.03 eV for predicting no change, but among the metal oxides alone it was hardly better than predicting no change. Barriers for electrons failed the same check (1.6 eV off, no better than no change), and oxynitrides, the interface's own dipole and the other properties are unchecked.", "properties": {"barrier for holes": {"bar": "missed, with an error in a change of 0.63 eV, where 0.5 was allowed and predicting no change gives 1.03", "least_change_taken_as_resolved": "0.65 eV"}}, "failed": {"barrier for electrons": "an error in a change of 1.63 eV, against a bar of 0.50 and 1.60 for predicting no change"}}, "known_limit": "Against 12 measured cases on GaN and SiC, ten of this method's conduction edges were within about 0.8 eV, as often high as low. MgO's was about 3 eV too low, and that of an oxide of Al and Ti 1.5 eV too high. So a change in the barrier for electrons between insulators was no better than predicting none.", "caveats": ["By our own rule, a cell is partly crystallised if its cations' strongest Bragg peak is over half a perfect crystal's. Glassy ones have 0.15 to 0.4 of it, and some lie between.", "The hybrid's gaps of these glasses can miss those of real films by about 2 eV either way. Silica's is 9.9 eV against a measured 8.9 (Afanas'ev and Stesmans, 2000), and MgO's barriers on GaN are 2.3 eV for holes and 0.1 for electrons, against a measured 1.2 and 2.8 (Supardan and colleagues, 2019)."], "quench_ps": 13.8, "partly_crystallised": false, "strongest_bragg_peak_of_the_cations": 0.253, "barriers_ev": {"electrons": 1.498, "holes": 0.853}, "r2scan_gap_at_one_k_point_ev": 2.135, "largest_force_left_ev_angstrom": 0.065, "structure_from_learned_potential": {"lattice_angstrom": [[9.567, 5.524, 0.0], [-9.567, 5.524, 0.0], [0.0, 0.0, 45.606]], "sites_fractional": [["Ga", 0.9955, 0.4976, 0.6178], ["Ga", 0.1635, 0.8309, 0.6113], ["Ga", 0.0026, 0.0057, 0.6158], ["Ga", 0.1717, 0.341, 0.6159], ["Ga", 0.3347, 0.6703, 0.6168], ["Ga", 0.3325, 0.1723, 0.6149], ["Ga", 0.5032, 0.503, 0.6153], ["Ga", 0.6692, 0.8342, 0.6147], ["Ga", 0.5024, 0.0046, 0.6127], ["Ga", 0.6658, 0.3381, 0.6162], ["Ga", 0.8343, 0.6721, 0.6118], ["Ga", 0.8361, 0.1683, 0.617], ["N", 0.1652, 0.6626, 0.6015], ["N", 0.333, 0.0031, 0.6005], ["N", 0.1661, 0.1709, 0.6014], ["N", 0.3377, 0.5067, 0.6014], ["N", 0.5017, 0.8353, 0.6017], ["N", 0.4995, 0.3347, 0.601], ["N", 0.6658, 0.669, 0.5997], ["N", 0.8346, 0.0024, 0.6015], ["N", 0.6707, 0.1723, 0.6018], ["N", 0.8339, 0.503, 0.6013], ["N", 0.0015, 0.8402, 0.6], ["N", 0.0009, 0.3354, 0.6021], ["Ga", 0.1663, 0.6645, 0.5585], ["Ga", 0.3336, 0.0011, 0.5578], ["Ga", 0.1664, 0.1672, 0.5585], ["Ga", 0.3339, 0.5009, 0.5587], ["Ga", 0.4999, 0.8326, 0.5584], ["Ga", 0.5003, 0.3336, 0.5584], ["Ga", 0.6657, 0.6667, 0.5576], ["Ga", 0.8337, 0.0007, 0.5586], ["Ga", 0.6683, 0.1682, 0.5587], ["Ga", 0.8339, 0.4997, 0.5585], ["Ga", 0.0, 0.8349, 0.5574], ["Ga", 0.0002, 0.3337, 0.5592], ["N", 0.0, 0.5, 0.5442], ["N", 0.1667, 0.8333, 0.5442], ["N", 0.0, 0.0, 0.5442], ["N", 0.1667, 0.3333, 0.5442], ["N", 0.3333, 0.6667, 0.5442], ["N", 0.3333, 0.1667, 0.5442], ["N", 0.5, 0.5, 0.5442], ["N", 0.6667, 0.8333, 0.5442], ["N", 0.5, 0.0, 0.5442], ["N", 0.6667, 0.3333, 0.5442], ["N", 0.8333, 0.6667, 0.5442], ["N", 0.8333, 0.1667, 0.5442], ["Ga", 0.0, 0.5, 0.5013], ["Ga", 0.1667, 0.8333, 0.5013], ["Ga", 0.0, 0.0, 0.5013], ["Ga", 0.1667, 0.3333, 0.5013], ["Ga", 0.3333, 0.6667, 0.5013], ["Ga", 0.3333, 0.1667, 0.5013], ["Ga", 0.5, 0.5, 0.5013], ["Ga", 0.6667, 0.8333, 0.5013], ["Ga", 0.5, 0.0, 0.5013], ["Ga", 0.6667, 0.3333, 0.5013], ["Ga", 0.8333, 0.6667, 0.5013], ["Ga", 0.8333, 0.1667, 0.5013], ["N", 0.1667, 0.6667, 0.4873], ["N", 0.3333, 1.0, 0.4873], ["N", 0.1667, 0.1667, 0.4873], ["N", 0.3333, 0.5, 0.4873], ["N", 0.5, 0.8333, 0.4873], ["N", 0.5, 0.3333, 0.4873], ["N", 0.6667, 0.6667, 0.4873], ["N", 0.8333, 1.0, 0.4873], ["N", 0.6667, 0.1667, 0.4873], ["N", 0.8333, 0.5, 0.4873], ["N", 0.0, 0.8333, 0.4873], ["N", 1.0, 0.3333, 0.4873], ["Ga", 0.1667, 0.6667, 0.4444], ["Ga", 0.3333, 1.0, 0.4444], ["Ga", 0.1667, 0.1667, 0.4444], ["Ga", 0.3333, 0.5, 0.4444], ["Ga", 0.5, 0.8333, 0.4444], ["Ga", 0.5, 0.3333, 0.4444], ["Ga", 0.6667, 0.6667, 0.4444], ["Ga", 0.8333, 1.0, 0.4444], ["Ga", 0.6667, 0.1667, 0.4444], ["Ga", 0.8333, 0.5, 0.4444], ["Ga", 0.0, 0.8333, 0.4444], ["Ga", 1.0, 0.3333, 0.4444], ["N", 0.0, 0.5, 0.4303], ["N", 0.1667, 0.8333, 0.4303], ["N", 0.0, 0.0, 0.4303], ["N", 0.1667, 0.3333, 0.4303], ["N", 0.3333, 0.6667, 0.4303], ["N", 0.3333, 0.1667, 0.4303], ["N", 0.5, 0.5, 0.4303], ["N", 0.6667, 0.8333, 0.4303], ["N", 0.5, 0.0, 0.4303], ["N", 0.6667, 0.3333, 0.4303], ["N", 0.8333, 0.6667, 0.4303], ["N", 0.8333, 0.1667, 0.4303], ["Ga", 0.0, 0.5, 0.3874], ["Ga", 0.1667, 0.8333, 0.3874], ["Ga", 0.0, 0.0, 0.3874], ["Ga", 0.1667, 0.3333, 0.3874], ["Ga", 0.3333, 0.6667, 0.3874], ["Ga", 0.3333, 0.1667, 0.3874], ["Ga", 0.5, 0.5, 0.3874], ["Ga", 0.6667, 0.8333, 0.3874], ["Ga", 0.5, 0.0, 0.3874], ["Ga", 0.6667, 0.3333, 0.3874], ["Ga", 0.8333, 0.6667, 0.3874], ["Ga", 0.8333, 0.1667, 0.3874], ["N", 0.1667, 0.6667, 0.3734], ["N", 0.3333, 1.0, 0.3734], ["N", 0.1667, 0.1667, 0.3734], ["N", 0.3333, 0.5, 0.3734], ["N", 0.5, 0.8333, 0.3734], ["N", 0.5, 0.3333, 0.3734], ["N", 0.6667, 0.6667, 0.3734], ["N", 0.8333, 1.0, 0.3734], ["N", 0.6667, 0.1667, 0.3734], ["N", 0.8333, 0.5, 0.3734], ["N", 0.0, 0.8333, 0.3734], ["N", 1.0, 0.3333, 0.3734], ["H", 0.3333, 1.0, 0.351], ["H", 0.1667, 0.1667, 0.351], ["H", 0.3333, 0.5, 0.351], ["H", 0.5, 0.8333, 0.351], ["H", 0.6667, 0.6667, 0.351], ["H", 0.6667, 0.1667, 0.351], ["H", 0.8333, 0.5, 0.351], ["H", 0.0, 0.8333, 0.351], ["H", 1.0, 0.3333, 0.351], ["Ga", 0.0025, 0.4987, 0.9991], ["Ga", 0.1591, 0.8305, 0.9988], ["Ga", 0.9996, 0.0006, 0.999], ["Ga", 0.1713, 0.3337, 0.0024], ["Ga", 0.3306, 0.6729, 0.9983], ["Ga", 0.3353, 0.1679, 0.9996], ["Ga", 0.4947, 0.5024, 0.9987], ["Ga", 0.6633, 0.8307, 0.9986], ["Ga", 0.5024, 0.0046, 0.9986], ["Ga", 0.6686, 0.3366, 0.0094], ["Ga", 0.8362, 0.6665, 0.0047], ["Ga", 0.8365, 0.1685, 1.0], ["N", 0.1633, 0.6669, 0.0139], ["N", 0.3324, 0.9993, 0.0125], ["N", 0.1685, 0.1643, 0.0144], ["N", 0.3341, 0.507, 0.0142], ["N", 0.5008, 0.8375, 0.0132], ["N", 0.5007, 0.3382, 0.0144], ["N", 0.6637, 0.6652, 0.0138], ["N", 0.8306, 0.9982, 0.0132], ["N", 0.6682, 0.168, 0.0145], ["N", 0.8385, 0.4977, 0.0166], ["N", 0.0002, 0.8376, 0.0152], ["N", 0.0024, 0.3331, 0.0143], ["Ga", 0.1666, 0.6669, 0.0564], ["Ga", 0.333, 0.9994, 0.056], ["Ga", 0.1664, 0.1655, 0.057], ["Ga", 0.3338, 0.5019, 0.0568], ["Ga", 0.5, 0.8335, 0.0562], ["Ga", 0.4978, 0.3341, 0.0579], ["Ga", 0.6652, 0.6667, 0.0568], ["Ga", 0.833, 0.999, 0.0563], ["Ga", 0.6667, 0.1642, 0.0579], ["Ga", 0.8363, 0.501, 0.059], ["Ga", 0.0017, 0.8355, 0.0574], ["Ga", 0.0002, 0.3337, 0.0569], ["N", 0.0, 0.5, 0.071], ["N", 0.1667, 0.8333, 0.071], ["N", 0.0, 0.0, 0.071], ["N", 0.1667, 0.3333, 0.071], ["N", 0.3333, 0.6667, 0.071], ["N", 0.3333, 0.1667, 0.071], ["N", 0.5, 0.5, 0.071], ["N", 0.6667, 0.8333, 0.071], ["N", 0.5, 0.0, 0.071], ["N", 0.6667, 0.3333, 0.071], ["N", 0.8333, 0.6667, 0.071], ["N", 0.8333, 0.1667, 0.071], ["Ga", 0.0, 0.5, 0.1139], ["Ga", 0.1667, 0.8333, 0.1139], ["Ga", 0.0, 0.0, 0.1139], ["Ga", 0.1667, 0.3333, 0.1139], ["Ga", 0.3333, 0.6667, 0.1139], ["Ga", 0.3333, 0.1667, 0.1139], ["Ga", 0.5, 0.5, 0.1139], ["Ga", 0.6667, 0.8333, 0.1139], ["Ga", 0.5, 0.0, 0.1139], ["Ga", 0.6667, 0.3333, 0.1139], ["Ga", 0.8333, 0.6667, 0.1139], ["Ga", 0.8333, 0.1667, 0.1139], ["N", 0.1667, 0.6667, 0.1279], ["N", 0.3333, 1.0, 0.1279], ["N", 0.1667, 0.1667, 0.1279], ["N", 0.3333, 0.5, 0.1279], ["N", 0.5, 0.8333, 0.1279], ["N", 0.5, 0.3333, 0.1279], ["N", 0.6667, 0.6667, 0.1279], ["N", 0.8333, 1.0, 0.1279], ["N", 0.6667, 0.1667, 0.1279], ["N", 0.8333, 0.5, 0.1279], ["N", 0.0, 0.8333, 0.1279], ["N", 1.0, 0.3333, 0.1279], ["Ga", 0.1667, 0.6667, 0.1708], ["Ga", 0.3333, 1.0, 0.1708], ["Ga", 0.1667, 0.1667, 0.1708], ["Ga", 0.3333, 0.5, 0.1708], ["Ga", 0.5, 0.8333, 0.1708], ["Ga", 0.5, 0.3333, 0.1708], ["Ga", 0.6667, 0.6667, 0.1708], ["Ga", 0.8333, 1.0, 0.1708], ["Ga", 0.6667, 0.1667, 0.1708], ["Ga", 0.8333, 0.5, 0.1708], ["Ga", 0.0, 0.8333, 0.1708], ["Ga", 1.0, 0.3333, 0.1708], ["N", 0.0, 0.5, 0.1849], ["N", 0.1667, 0.8333, 0.1849], ["N", 0.0, 0.0, 0.1849], ["N", 0.1667, 0.3333, 0.1849], ["N", 0.3333, 0.6667, 0.1849], ["N", 0.3333, 0.1667, 0.1849], ["N", 0.5, 0.5, 0.1849], ["N", 0.6667, 0.8333, 0.1849], ["N", 0.5, 0.0, 0.1849], ["N", 0.6667, 0.3333, 0.1849], ["N", 0.8333, 0.6667, 0.1849], ["N", 0.8333, 0.1667, 0.1849], ["Ga", 0.0, 0.5, 0.2278], ["Ga", 0.1667, 0.8333, 0.2278], ["Ga", 0.0, 0.0, 0.2278], ["Ga", 0.1667, 0.3333, 0.2278], ["Ga", 0.3333, 0.6667, 0.2278], ["Ga", 0.3333, 0.1667, 0.2278], ["Ga", 0.5, 0.5, 0.2278], ["Ga", 0.6667, 0.8333, 0.2278], ["Ga", 0.5, 0.0, 0.2278], ["Ga", 0.6667, 0.3333, 0.2278], ["Ga", 0.8333, 0.6667, 0.2278], ["Ga", 0.8333, 0.1667, 0.2278], ["N", 0.1667, 0.6667, 0.2418], ["N", 0.3333, 1.0, 0.2418], ["N", 0.1667, 0.1667, 0.2418], ["N", 0.3333, 0.5, 0.2418], ["N", 0.5, 0.8333, 0.2418], ["N", 0.5, 0.3333, 0.2418], ["N", 0.6667, 0.6667, 0.2418], ["N", 0.8333, 1.0, 0.2418], ["N", 0.6667, 0.1667, 0.2418], ["N", 0.8333, 0.5, 0.2418], ["N", 0.0, 0.8333, 0.2418], ["N", 1.0, 0.3333, 0.2418], ["H", 0.3333, 1.0, 0.2642], ["H", 0.1667, 0.1667, 0.2642], ["H", 0.3333, 0.5, 0.2642], ["H", 0.5, 0.8333, 0.2642], ["H", 0.6667, 0.6667, 0.2642], ["H", 0.6667, 0.1667, 0.2642], ["H", 0.8333, 0.5, 0.2642], ["H", 0.0, 0.8333, 0.2642], ["H", 1.0, 0.3333, 0.2642], ["O", 0.877, 0.7629, 0.7045], ["Y", 0.3216, 0.8814, 0.9328], ["O", 0.4843, 0.002, 0.6535], ["Y", 0.577, 0.4225, 0.7562], ["O", 0.533, 0.8099, 0.7668], ["Y", 0.3729, 0.5205, 0.6838], ["O", 0.0709, 0.2085, 0.8507], ["O", 0.5447, 0.2442, 0.8596], ["O", 0.8395, 0.1766, 0.9599], ["O", 0.6975, 0.1623, 0.9012], ["O", 0.0772, 0.119, 0.7246], ["O", 0.7665, 0.456, 0.7217], ["Y", 0.9371, 0.6874, 0.7427], ["O", 0.3682, 0.2584, 0.7492], ["O", 0.1679, 0.8295, 0.6519], ["O", 0.4787, 0.5039, 0.9575], ["Y", 0.4317, 0.5284, 0.8176], ["Y", 0.5506, 0.8864, 0.6843], ["O", 0.5292, 0.0288, 0.8169], ["O", 0.2231, 0.0817, 0.8234], ["O", 0.136, 0.8173, 0.959], ["Y", 0.5757, 0.0431, 0.7553], ["O", 0.7198, 0.8757, 0.7166], ["O", 0.5577, 0.5534, 0.7174], ["O", 0.0938, 0.4441, 0.7747], ["Y", 0.7795, 0.8283, 0.8702], ["O", 0.0672, 0.1567, 0.7858], ["O", 0.8937, 0.5554, 0.7835], ["Ti", 0.1074, 0.8162, 0.8666], ["O", 0.0686, 0.9546, 0.8763], ["O", 0.455, 0.3366, 0.9087], ["O", 0.6567, 0.2663, 0.7681], ["O", 0.0579, 0.7375, 0.8299], ["Y", 0.282, 0.65, 0.7554], ["Y", 0.039, 0.2267, 0.6868], ["Ti", 0.3184, 0.9942, 0.6656], ["O", 0.8772, 0.0324, 0.9052], ["O", 0.2924, 0.9275, 0.8572], ["O", 0.838, 0.6283, 0.9668], ["Y", 0.5756, 0.2406, 0.927], ["O", 0.3646, 0.3785, 0.8568], ["Ti", 0.8463, 0.85, 0.6739], ["Y", 0.6118, 0.4721, 0.8739], ["O", 0.3307, 0.7047, 0.9589], ["O", 0.8079, 0.6513, 0.8575], ["O", 0.9855, 0.4956, 0.6583], ["O", 0.5236, 0.511, 0.655], ["Y", 0.865, 0.2029, 0.8658], ["O", 0.2745, 0.4451, 0.9096], ["Y", 0.9683, 0.6292, 0.9317], ["Y", 0.6478, 0.2757, 0.8162], ["Y", 0.753, 0.2592, 0.6856], ["O", 0.8959, 0.7957, 0.9158], ["O", 0.202, 0.4226, 0.714], ["Y", 0.6965, 0.6427, 0.9386], ["O", 0.601, 0.0728, 0.7091], ["O", 0.9974, 0.0072, 0.9588], ["O", 0.1924, 0.3279, 0.9627], ["Ti", 0.5954, 0.7239, 0.7391], ["O", 0.0324, 0.3683, 0.8896], ["O", 0.601, 0.4567, 0.8079], ["O", 0.6048, 0.658, 0.8966], ["O", 0.0047, 0.4841, 0.9585], ["Y", 0.0624, 0.538, 0.8153], ["O", 0.1798, 0.1659, 0.9135], ["O", 0.7744, 0.0643, 0.7749], ["O", 0.6824, 0.837, 0.6562], ["O", 0.8337, 0.7062, 0.6515], ["O", 0.9063, 0.2709, 0.7164], ["Y", 0.6591, 0.9151, 0.8097], ["O", 0.3159, 0.1482, 0.6555], ["Y", 0.2055, 0.3239, 0.7543], ["O", 0.7334, 0.4742, 0.9154], ["O", 0.4003, 0.0668, 0.9056], ["Y", 0.9059, 0.9871, 0.7542], ["Ti", 0.2012, 0.3883, 0.8702], ["O", 0.8418, 0.1666, 0.6575], ["Y", 0.2349, 0.0394, 0.738], ["O", 0.4328, 0.7118, 0.7149], ["Ti", 0.0053, 0.9888, 0.9199], ["Y", 0.6973, 0.5333, 0.6826], ["Y", 0.8154, 0.6788, 0.8105], ["Y", 0.8894, 0.3772, 0.7533], ["O", 0.3791, 0.2097, 0.9602], ["O", 0.3558, 0.9699, 0.763], ["O", 0.2603, 0.7112, 0.7985], ["Y", 0.6898, 0.0021, 0.9328], ["O", 0.2324, 0.5162, 0.8432], ["O", 0.2823, 0.9369, 0.7022], ["O", 0.6705, 0.3559, 0.6563], ["O", 0.3943, 0.5195, 0.7707], ["O", 0.5248, 0.038, 0.9583], ["Y", 0.2824, 0.9126, 0.8071], ["Ti", 0.3228, 0.3101, 0.9361], ["Y", 0.0322, 0.3267, 0.9359], ["O", 0.9897, 0.0064, 0.6581], ["O", 0.484, 0.8568, 0.9067], ["Y", 0.518, 0.0142, 0.8699], ["O", 0.8558, 0.3361, 0.8314], ["O", 0.6476, 0.808, 0.9575], ["Y", 0.1468, 0.659, 0.682], ["O", 0.0449, 0.8921, 0.7631], ["O", 0.6176, 0.7128, 0.8295], ["O", 0.197, 0.3577, 0.6555], ["O", 0.0964, 0.6371, 0.7289], ["O", 0.7325, 0.7113, 0.7635], ["Ti", 0.0635, 0.0855, 0.8209], ["O", 0.8887, 0.9189, 0.8204], ["Y", 0.4288, 0.6501, 0.9247], ["O", 0.3409, 0.6828, 0.6584], ["O", 0.7029, 0.983, 0.856], ["O", 0.1342, 0.7338, 0.8989], ["Y", 0.308, 0.1522, 0.8724]]}, "structure_after_r2scan": {"lattice_angstrom": [[9.567, 5.524, 0.0], [-9.567, 5.524, 0.0], [0.0, 0.0, 45.606]], "sites_fractional": [["Ga", 0.997, 0.4994, 0.618], ["Ga", 0.165, 0.8323, 0.6107], ["Ga", 0.0015, 0.0038, 0.6165], ["Ga", 0.1688, 0.3381, 0.6162], ["Ga", 0.335, 0.669, 0.6163], ["Ga", 0.3339, 0.1725, 0.6149], ["Ga", 0.5026, 0.502, 0.6147], ["Ga", 0.6712, 0.8343, 0.6151], ["Ga", 0.5039, 0.0029, 0.6123], ["Ga", 0.6667, 0.3354, 0.6168], ["Ga", 0.8344, 0.671, 0.6126], ["Ga", 0.8363, 0.1697, 0.6184], ["N", 0.1666, 0.664, 0.6012], ["N", 0.3351, 0.0039, 0.6002], ["N", 0.1659, 0.1689, 0.6018], ["N", 0.3357, 0.5038, 0.6014], ["N", 0.5031, 0.8337, 0.6015], ["N", 0.5012, 0.3344, 0.601], ["N", 0.6669, 0.6688, 0.6], ["N", 0.8356, 0.0039, 0.602], ["N", 0.6716, 0.1713, 0.6018], ["N", 0.8336, 0.5023, 0.6016], ["N", 0.0006, 0.839, 0.6003], ["N", 0.0002, 0.3355, 0.6024], ["Ga", 0.1663, 0.6644, 0.5585], ["Ga", 0.334, 0.0015, 0.5577], ["Ga", 0.1662, 0.1669, 0.5588], ["Ga", 0.3334, 0.5004, 0.5588], ["Ga", 0.5002, 0.8324, 0.5584], ["Ga", 0.5007, 0.3335, 0.5585], ["Ga", 0.6661, 0.6669, 0.5578], ["Ga", 0.8339, 0.0013, 0.559], ["Ga", 0.6689, 0.1685, 0.5588], ["Ga", 0.8337, 0.4997, 0.5588], ["Ga", 0.9995, 0.8347, 0.5577], ["Ga", 0.9998, 0.3336, 0.5595], ["N", 0.0, 0.5, 0.5442], ["N", 0.1667, 0.8333, 0.5442], ["N", 0.0, 0.0, 0.5442], ["N", 0.1667, 0.3333, 0.5442], ["N", 0.3333, 0.6667, 0.5442], ["N", 0.3333, 0.1667, 0.5442], ["N", 0.5, 0.5, 0.5442], ["N", 0.6667, 0.8333, 0.5442], ["N", 0.5, 0.0, 0.5442], ["N", 0.6667, 0.3333, 0.5442], ["N", 0.8333, 0.6667, 0.5442], ["N", 0.8333, 0.1667, 0.5442], ["Ga", 0.0, 0.5, 0.5013], ["Ga", 0.1667, 0.8333, 0.5013], ["Ga", 0.0, 0.0, 0.5013], ["Ga", 0.1667, 0.3333, 0.5013], ["Ga", 0.3333, 0.6667, 0.5013], ["Ga", 0.3333, 0.1667, 0.5013], ["Ga", 0.5, 0.5, 0.5013], ["Ga", 0.6667, 0.8333, 0.5013], ["Ga", 0.5, 0.0, 0.5013], ["Ga", 0.6667, 0.3333, 0.5013], ["Ga", 0.8333, 0.6667, 0.5013], ["Ga", 0.8333, 0.1667, 0.5013], ["N", 0.1667, 0.6667, 0.4873], ["N", 0.3333, 1.0, 0.4873], ["N", 0.1667, 0.1667, 0.4873], ["N", 0.3333, 0.5, 0.4873], ["N", 0.5, 0.8333, 0.4873], ["N", 0.5, 0.3333, 0.4873], ["N", 0.6667, 0.6667, 0.4873], ["N", 0.8333, 1.0, 0.4873], ["N", 0.6667, 0.1667, 0.4873], ["N", 0.8333, 0.5, 0.4873], ["N", 0.0, 0.8333, 0.4873], ["N", 1.0, 0.3333, 0.4873], ["Ga", 0.1667, 0.6667, 0.4444], ["Ga", 0.3333, 1.0, 0.4444], ["Ga", 0.1667, 0.1667, 0.4444], ["Ga", 0.3333, 0.5, 0.4444], ["Ga", 0.5, 0.8333, 0.4444], ["Ga", 0.5, 0.3333, 0.4444], ["Ga", 0.6667, 0.6667, 0.4444], ["Ga", 0.8333, 1.0, 0.4444], ["Ga", 0.6667, 0.1667, 0.4444], ["Ga", 0.8333, 0.5, 0.4444], ["Ga", 0.0, 0.8333, 0.4444], ["Ga", 1.0, 0.3333, 0.4444], ["N", 0.0, 0.5, 0.4303], ["N", 0.1667, 0.8333, 0.4303], ["N", 0.0, 0.0, 0.4303], ["N", 0.1667, 0.3333, 0.4303], ["N", 0.3333, 0.6667, 0.4303], ["N", 0.3333, 0.1667, 0.4303], ["N", 0.5, 0.5, 0.4303], ["N", 0.6667, 0.8333, 0.4303], ["N", 0.5, 0.0, 0.4303], ["N", 0.6667, 0.3333, 0.4303], ["N", 0.8333, 0.6667, 0.4303], ["N", 0.8333, 0.1667, 0.4303], ["Ga", 0.0, 0.5, 0.3874], ["Ga", 0.1667, 0.8333, 0.3874], ["Ga", 0.0, 0.0, 0.3874], ["Ga", 0.1667, 0.3333, 0.3874], ["Ga", 0.3333, 0.6667, 0.3874], ["Ga", 0.3333, 0.1667, 0.3874], ["Ga", 0.5, 0.5, 0.3874], ["Ga", 0.6667, 0.8333, 0.3874], ["Ga", 0.5, 0.0, 0.3874], ["Ga", 0.6667, 0.3333, 0.3874], ["Ga", 0.8333, 0.6667, 0.3874], ["Ga", 0.8333, 0.1667, 0.3874], ["N", 0.1667, 0.6667, 0.3734], ["N", 0.3333, 1.0, 0.3734], ["N", 0.1667, 0.1667, 0.3734], ["N", 0.3333, 0.5, 0.3734], ["N", 0.5, 0.8333, 0.3734], ["N", 0.5, 0.3333, 0.3734], ["N", 0.6667, 0.6667, 0.3734], ["N", 0.8333, 1.0, 0.3734], ["N", 0.6667, 0.1667, 0.3734], ["N", 0.8333, 0.5, 0.3734], ["N", 0.0, 0.8333, 0.3734], ["N", 1.0, 0.3333, 0.3734], ["H", 0.3333, 1.0, 0.351], ["H", 0.1667, 0.1667, 0.351], ["H", 0.3333, 0.5, 0.351], ["H", 0.5, 0.8333, 0.351], ["H", 0.6667, 0.6667, 0.351], ["H", 0.6667, 0.1667, 0.351], ["H", 0.8333, 0.5, 0.351], ["H", 0.0, 0.8333, 0.351], ["H", 1.0, 0.3333, 0.351], ["Ga", 0.0014, 0.4949, 0.9987], ["Ga", 0.1566, 0.8259, 0.9985], ["Ga", 0.9973, 0.9966, 0.9981], ["Ga", 0.1689, 0.3296, 0.0015], ["Ga", 0.3294, 0.6688, 0.9984], ["Ga", 0.3331, 0.1633, 0.9994], ["Ga", 0.4921, 0.4977, 0.9982], ["Ga", 0.6619, 0.8262, 0.9981], ["Ga", 0.5009, 0.0009, 0.9982], ["Ga", 0.6686, 0.3355, 0.0087], ["Ga", 0.8343, 0.6626, 0.0041], ["Ga", 0.8346, 0.1646, 0.999], ["N", 0.1623, 0.6633, 0.0139], ["N", 0.3308, 0.9952, 0.0124], ["N", 0.1663, 0.1605, 0.0141], ["N", 0.3319, 0.5024, 0.0139], ["N", 0.5, 0.8344, 0.0131], ["N", 0.4989, 0.3343, 0.014], ["N", 0.6618, 0.661, 0.0136], ["N", 0.8293, 0.9949, 0.0128], ["N", 0.6671, 0.1658, 0.0139], ["N", 0.8389, 0.4956, 0.0166], ["N", 0.998, 0.8339, 0.0148], ["N", 0.0005, 0.329, 0.014], ["Ga", 0.1663, 0.6664, 0.0563], ["Ga", 0.3327, 0.9986, 0.0558], ["Ga", 0.1659, 0.1651, 0.0567], ["Ga", 0.3332, 0.5013, 0.0565], ["Ga", 0.5, 0.8332, 0.056], ["Ga", 0.4976, 0.3339, 0.0576], ["Ga", 0.665, 0.6663, 0.0566], ["Ga", 0.8329, 0.9986, 0.0559], ["Ga", 0.6668, 0.164, 0.0574], ["Ga", 0.8364, 0.5009, 0.0587], ["Ga", 0.0013, 0.8351, 0.057], ["Ga", 1.0, 0.3332, 0.0566], ["N", 0.0, 0.5, 0.071], ["N", 0.1667, 0.8333, 0.071], ["N", 0.0, 0.0, 0.071], ["N", 0.1667, 0.3333, 0.071], ["N", 0.3333, 0.6667, 0.071], ["N", 0.3333, 0.1667, 0.071], ["N", 0.5, 0.5, 0.071], ["N", 0.6667, 0.8333, 0.071], ["N", 0.5, 0.0, 0.071], ["N", 0.6667, 0.3333, 0.071], ["N", 0.8333, 0.6667, 0.071], ["N", 0.8333, 0.1667, 0.071], ["Ga", 0.0, 0.5, 0.1139], ["Ga", 0.1667, 0.8333, 0.1139], ["Ga", 0.0, 0.0, 0.1139], ["Ga", 0.1667, 0.3333, 0.1139], ["Ga", 0.3333, 0.6667, 0.1139], ["Ga", 0.3333, 0.1667, 0.1139], ["Ga", 0.5, 0.5, 0.1139], ["Ga", 0.6667, 0.8333, 0.1139], ["Ga", 0.5, 0.0, 0.1139], ["Ga", 0.6667, 0.3333, 0.1139], ["Ga", 0.8333, 0.6667, 0.1139], ["Ga", 0.8333, 0.1667, 0.1139], ["N", 0.1667, 0.6667, 0.1279], ["N", 0.3333, 1.0, 0.1279], ["N", 0.1667, 0.1667, 0.1279], ["N", 0.3333, 0.5, 0.1279], ["N", 0.5, 0.8333, 0.1279], ["N", 0.5, 0.3333, 0.1279], ["N", 0.6667, 0.6667, 0.1279], ["N", 0.8333, 1.0, 0.1279], ["N", 0.6667, 0.1667, 0.1279], ["N", 0.8333, 0.5, 0.1279], ["N", 0.0, 0.8333, 0.1279], ["N", 1.0, 0.3333, 0.1279], ["Ga", 0.1667, 0.6667, 0.1708], ["Ga", 0.3333, 1.0, 0.1708], ["Ga", 0.1667, 0.1667, 0.1708], ["Ga", 0.3333, 0.5, 0.1708], ["Ga", 0.5, 0.8333, 0.1708], ["Ga", 0.5, 0.3333, 0.1708], ["Ga", 0.6667, 0.6667, 0.1708], ["Ga", 0.8333, 1.0, 0.1708], ["Ga", 0.6667, 0.1667, 0.1708], ["Ga", 0.8333, 0.5, 0.1708], ["Ga", 0.0, 0.8333, 0.1708], ["Ga", 1.0, 0.3333, 0.1708], ["N", 0.0, 0.5, 0.1849], ["N", 0.1667, 0.8333, 0.1849], ["N", 0.0, 0.0, 0.1849], ["N", 0.1667, 0.3333, 0.1849], ["N", 0.3333, 0.6667, 0.1849], ["N", 0.3333, 0.1667, 0.1849], ["N", 0.5, 0.5, 0.1849], ["N", 0.6667, 0.8333, 0.1849], ["N", 0.5, 0.0, 0.1849], ["N", 0.6667, 0.3333, 0.1849], ["N", 0.8333, 0.6667, 0.1849], ["N", 0.8333, 0.1667, 0.1849], ["Ga", 0.0, 0.5, 0.2278], ["Ga", 0.1667, 0.8333, 0.2278], ["Ga", 0.0, 0.0, 0.2278], ["Ga", 0.1667, 0.3333, 0.2278], ["Ga", 0.3333, 0.6667, 0.2278], ["Ga", 0.3333, 0.1667, 0.2278], ["Ga", 0.5, 0.5, 0.2278], ["Ga", 0.6667, 0.8333, 0.2278], ["Ga", 0.5, 0.0, 0.2278], ["Ga", 0.6667, 0.3333, 0.2278], ["Ga", 0.8333, 0.6667, 0.2278], ["Ga", 0.8333, 0.1667, 0.2278], ["N", 0.1667, 0.6667, 0.2418], ["N", 0.3333, 1.0, 0.2418], ["N", 0.1667, 0.1667, 0.2418], ["N", 0.3333, 0.5, 0.2418], ["N", 0.5, 0.8333, 0.2418], ["N", 0.5, 0.3333, 0.2418], ["N", 0.6667, 0.6667, 0.2418], ["N", 0.8333, 1.0, 0.2418], ["N", 0.6667, 0.1667, 0.2418], ["N", 0.8333, 0.5, 0.2418], ["N", 0.0, 0.8333, 0.2418], ["N", 1.0, 0.3333, 0.2418], ["H", 0.3333, 1.0, 0.2642], ["H", 0.1667, 0.1667, 0.2642], ["H", 0.3333, 0.5, 0.2642], ["H", 0.5, 0.8333, 0.2642], ["H", 0.6667, 0.6667, 0.2642], ["H", 0.6667, 0.1667, 0.2642], ["H", 0.8333, 0.5, 0.2642], ["H", 0.0, 0.8333, 0.2642], ["H", 1.0, 0.3333, 0.2642], ["O", 0.8894, 0.7606, 0.7067], ["Y", 0.3144, 0.8665, 0.933], ["O", 0.4871, 0.994, 0.6529], ["Y", 0.5585, 0.3902, 0.7541], ["O", 0.5129, 0.7807, 0.767], ["Y", 0.3603, 0.5043, 0.6833], ["O", 0.0592, 0.1874, 0.849], ["O", 0.533, 0.2236, 0.859], ["O", 0.8355, 0.1654, 0.9588], ["O", 0.6878, 0.1435, 0.8996], ["O", 0.059, 0.0851, 0.7239], ["O", 0.7399, 0.4361, 0.7203], ["Y", 0.9236, 0.6364, 0.7425], ["O", 0.3518, 0.2208, 0.7463], ["O", 0.1737, 0.8385, 0.651], ["O", 0.4703, 0.4909, 0.9571], ["Y", 0.4217, 0.5018, 0.816], ["Y", 0.5456, 0.8704, 0.6841], ["O", 0.5125, 0.0008, 0.8157], ["O", 0.2088, 0.0603, 0.8225], ["O", 0.1287, 0.8049, 0.9589], ["Y", 0.546, 0.0061, 0.7547], ["O", 0.7065, 0.8455, 0.7158], ["O", 0.543, 0.5322, 0.7166], ["O", 0.0891, 0.4106, 0.7762], ["Y", 0.7647, 0.8043, 0.869], ["O", 0.0414, 0.1228, 0.7841], ["O", 0.8819, 0.5235, 0.7852], ["Ti", 0.1028, 0.7982, 0.8672], ["O", 0.0635, 0.9363, 0.877], ["O", 0.442, 0.3168, 0.9082], ["O", 0.6396, 0.2307, 0.7676], ["O", 0.0456, 0.7129, 0.8313], ["Y", 0.2623, 0.6107, 0.7538], ["Y", 0.0287, 0.2125, 0.6881], ["Ti", 0.3284, 0.9966, 0.6651], ["O", 0.8651, 0.0112, 0.9034], ["O", 0.2831, 0.9095, 0.8562], ["O", 0.826, 0.6121, 0.9666], ["Y", 0.5659, 0.2227, 0.9258], ["O", 0.3528, 0.3563, 0.856], ["Ti", 0.8469, 0.842, 0.676], ["Y", 0.5973, 0.4513, 0.8738], ["O", 0.3268, 0.6933, 0.9589], ["O", 0.7875, 0.6244, 0.8561], ["O", 0.9938, 0.5091, 0.658], ["O", 0.5165, 0.5055, 0.6545], ["Y", 0.8532, 0.1773, 0.8641], ["O", 0.262, 0.4291, 0.9086], ["Y", 0.9586, 0.6167, 0.9316], ["Y", 0.6261, 0.2492, 0.815], ["Y", 0.7476, 0.2539, 0.6908], ["O", 0.8852, 0.7766, 0.9149], ["O", 0.1968, 0.3973, 0.7154], ["Y", 0.6863, 0.6277, 0.9381], ["O", 0.596, 0.0541, 0.7096], ["O", 0.9882, 0.9915, 0.9579], ["O", 0.1823, 0.3161, 0.9619], ["Ti", 0.5782, 0.695, 0.739], ["O", 0.0192, 0.3478, 0.8874], ["O", 0.5853, 0.4303, 0.8057], ["O", 0.5918, 0.6387, 0.8962], ["O", 0.9996, 0.4744, 0.9582], ["Y", 0.0506, 0.5165, 0.8146], ["O", 0.1679, 0.1511, 0.9127], ["O", 0.7608, 0.0382, 0.773], ["O", 0.6871, 0.8359, 0.6562], ["O", 0.831, 0.6991, 0.6527], ["O", 0.9002, 0.2519, 0.7207], ["Y", 0.6427, 0.8887, 0.8089], ["O", 0.326, 0.1518, 0.6556], ["Y", 0.1962, 0.2881, 0.7538], ["O", 0.722, 0.4572, 0.9153], ["O", 0.3894, 0.048, 0.9048], ["Y", 0.8883, 0.9384, 0.7524], ["Ti", 0.1904, 0.3687, 0.8689], ["O", 0.8415, 0.173, 0.6589], ["Y", 0.2099, 0.9984, 0.7361], ["O", 0.4194, 0.6923, 0.7143], ["Ti", 0.9945, 0.9711, 0.9188], ["Y", 0.6865, 0.5204, 0.6815], ["Y", 0.8044, 0.6536, 0.8092], ["Y", 0.8672, 0.2712, 0.766], ["O", 0.3688, 0.1946, 0.9597], ["O", 0.3364, 0.9508, 0.7632], ["O", 0.2364, 0.6849, 0.7957], ["Y", 0.6832, 0.9881, 0.932], ["O", 0.2235, 0.4957, 0.8419], ["O", 0.2911, 0.9242, 0.7009], ["O", 0.6708, 0.3447, 0.657], ["O", 0.3888, 0.4866, 0.7688], ["O", 0.52, 0.0272, 0.9577], ["Y", 0.2596, 0.8847, 0.8062], ["Ti", 0.3109, 0.2925, 0.9355], ["Y", 0.0257, 0.318, 0.9343], ["O", 0.9855, 0.9983, 0.6586], ["O", 0.4756, 0.8406, 0.9065], ["Y", 0.5066, 0.9927, 0.8691], ["O", 0.8386, 0.2882, 0.8246], ["O", 0.6437, 0.7972, 0.9573], ["Y", 0.1562, 0.6721, 0.6813], ["O", 0.0268, 0.85, 0.7643], ["O", 0.6019, 0.6883, 0.8285], ["O", 0.184, 0.3462, 0.6559], ["O", 0.1073, 0.6389, 0.7274], ["O", 0.7185, 0.6925, 0.7637], ["Ti", 0.0474, 0.0601, 0.8198], ["O", 0.8754, 0.8926, 0.8209], ["Y", 0.418, 0.6331, 0.9241], ["O", 0.3419, 0.6777, 0.6578], ["O", 0.6883, 0.9582, 0.855], ["O", 0.1301, 0.7169, 0.8995], ["Y", 0.2957, 0.1323, 0.8719]]}, "definitions": "The barrier for holes is the channel's valence edge less the insulator's, and that for electrons is the insulator's conduction edge less the channel's. By our own rule, the glass's valence edge passes over one filled level for every 20 anions, which in oxides usually puts it 0.2 to 0.7 eV under the highest, and with nitrogen can put it further. Its conduction edge passes over up to as many empty levels that are spread over fewer than ten atoms.", "run_times": ["r²SCAN and HSE06 on the channel's crystal (4 atoms): 11 s on 16 vCPUs (Intel Xeon).", "melt, quench and vibrations of the glass with PET-MAD, 6 runs (104 atoms): 2,164 to 2,673 s each on 4 vCPUs (AMD EPYC).", "r²SCAN relaxation of the glass in the DFT code, 6 runs (104 atoms): 203 to 1,506 s each on 16 vCPUs (AMD EPYC, Intel Xeon).", "levels of the glass in the DFT code, once with HSE06 and twice with dielectric-dependent PBE0, 6 runs (104 atoms): 273 to 730 s each on 16 vCPUs (AMD EPYC, Intel Xeon).", "melt and quench of the insulator on the channel with PET-MAD, 10 runs (281 atoms): 1,304 to 1,877 s each on 16 vCPUs (AMD EPYC).", "r²SCAN relaxation of the stack in the DFT code, 10 runs (371 atoms): 334 to 1,432 s each on 16 vCPUs (AMD EPYC, Intel Xeon)."]}